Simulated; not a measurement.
{"formula": "RbY2AgS4", "space_group": "Cmcm", "property": "Bader charges", "method": {"name": "r²SCAN+rVV10, with Bader's analysis of the density", "program": "our DFT code", "known_error": "In our tests on over 100 crystals, our DFT code's and VASP's mean charges of an element differed by 0.01 e in the median, and by about 0.3 e at most, in perchlorates, where our DFT code's match a calculation with all the electrons."}, "notes": ["Sites are numbered by element in the order of the structure's list, and are given only where an element's atoms differ by 0.05 e or more.", "A Bader charge is not an oxidation state: in a salt it's usually smaller, and in an alloy it also counts how the atoms share the space.", "Our own script averages the atoms' charges, and gives any maximum of the density on a bond between two like atoms of a non-metal or metalloid to those atoms.", "The remaining notes are on the crystal's structure and ground state.", "r²SCAN+rVV10 puts Cu's and Ag's filled d levels too high, so such a compound's gap is typically 0.6 to 1.1 eV too narrow, and can close."], "structure": {"cell": {"a": 4.05, "b": 13.579, "c": 14.124}, "sites": [["Rb", "4c", 0, 0.1157, 0.25], ["Ag", "4c", 0, 0.8346, 0.25], ["Y", "8f", 0, 0.3679, 0.0644], ["S", "4a", 0, 0, 0], ["S", "4c", 0, 0.4392, 0.25], ["S", "8f", 0, 0.2625, 0.6007]], "relaxed_in": "r²SCAN+rVV10", "starting_structure": "a calculated one, made by putting other elements into a structure from the Materials Project or the Crystallography Open Database and relaxing it with the learned potential PET-OMat"}, "values": {"mean_charges_e": {"Rb": 0.81, "Ag": 0.26, "Y": 2.03, "S": -1.28}, "charges_of_unlike_sites_e": {"S1": -1.43, "S2": -1.15, "S3": -1.28}, "mean_basin_volumes_Å3": {"Rb": 25.1, "Ag": 19.1, "Y": 14.8, "S": 30.1}}, "ground_state": {"method": "r²SCAN+rVV10", "program": "our DFT code", "energy_above_hull_meV_per_atom": 22, "magnetic_order": "none"}, "run_times": {"this_property": ["Our DFT code, r²SCAN+rVV10 single point with Bader charges (16 atoms, 96 k-points): 39 s on 4 vCPUs (Intel Xeon)."]}}